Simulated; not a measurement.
{"formula": "KLiY2Cl8", "space_group": "P2/m", "property": "relaxed structure and formation energy", "method": {"name": "r²SCAN+rVV10", "program": "dft"}, "notes": ["A learned potential took the relaxation's first steps, and DFT finished it. No distortion of lower symmetry was looked for, except any that an order of spins or orbitals brings, so the crystal may be unstable against one.", "The hull is built from a list of measured and predicted phases of these elements, in the same method. Most of those were relaxed by a learned potential and then loosely by DFT, which in a few left the potential's cell as it was.", "In our tests the cohesive energies of 22 transition metals missed by 0.4 eV per atom on average, and a compound carries its elements' errors in proportion.", "A label such as Cl1 counts that element's sites, in the structure's order.", "The formation energy is relative to bcc K, bcc Li, hcp Y (ferromagnetic in r²SCAN+rVV10, unlike the real metal; the moments lower that metal by about 40 meV per Y atom) and Cl₂ molecules.", "Our list of phases has no other structure of this formula, so none was compared.", "The gap of a halide in r²SCAN+rVV10 is typically 25 to 35% too narrow, by our tests."], "structure": {"cell": {"a": 6.211, "b": 8.179, "c": 6.498, "beta": 94.18}, "sites": [["K", "1a", 0, 0, 0], ["Li", "1b", 0, 0.5, 0], ["Y", "2l", 0.5, 0.2588, 0.5], ["Cl", "2m", 0.2776, 0, 0.6325], ["Cl", "2n", 0.267, 0.5, 0.6533], ["Cl", "4o", 0.2478, 0.2835, 0.1672]], "relaxed_in": "r²SCAN+rVV10", "before_relaxation": {"source": "a calculated one from the Alexandria database", "space_group": "P2/m", "cell": {"a": 6.633, "b": 8.285, "c": 6.686, "beta": 96.63}, "sites": [["K", "1a", 0, 0, 0], ["Li", "1b", 0, 0.5, 0], ["Y", "2l", 0.5, 0.258, 0.5], ["Cl", "2m", 0.3213, 0, 0.6632], ["Cl", "2n", 0.3115, 0.5, 0.6749], ["Cl", "4o", 0.2138, 0.284, 0.2007]]}}, "values": {"formation_energy_eV_per_atom": -2.499, "energy_above_hull_meV_per_atom": 66, "cohesive_energy_eV_per_atom": 4.31, "band_gap_eV": 4.61, "gap_is_direct": true, "least_direct_gap_eV": 4.61, "density_g_per_cm3": 2.56, "volume_Å3_per_atom": 27.43, "magnetic_order": "none", "dimensions_of_bonding": 3, "is_polar": false, "nearest_neighbours_Å": {"Li–Cl": 2.54, "Y–Cl": 2.58, "K–Cl": 2.95}, "neighbours": {"K": "6 Cl (4 at 2.95 and 2 at 3.05 Å) [KCl₆ octahedron, angles 76 to 104°]", "Li": "6 Cl (4 at 2.54 and 2 at 2.89 Å) [LiCl₆ octahedron, uneven bonds]", "Y": "6 Cl (2 at 2.58, 2 at 2.68 and 2 at 2.70 Å) [YCl₆ octahedron, angles 77 to 99°]", "Cl1": "2 Y at 2.70 Å (103° apart) and 1 K at 3.05 Å", "Cl2": "2 Y at 2.68 Å and 1 Li at 2.89 Å", "Cl3": "1 Li at 2.54 Å, 1 Y at 2.58 Å and 1 K at 2.95 Å"}, "shortest_distances_of_other_pairs_Å": {"Y–Y": 3.95}, "lowest_mixture_of_other_formulas": [{"formula": "KY2Cl7", "space_group": "P2_1/c", "share_of_atoms": 0.833, "formation_energy_eV_per_atom": -2.654, "structure_is_from": "the Materials Project"}, {"formula": "LiCl", "space_group": "Fm-3m", "share_of_atoms": 0.167, "formation_energy_eV_per_atom": -2.126, "structure_is_from": "the Materials Project"}], "energy_above_that_mixture_meV_per_atom": 66}, "notes_on_the_results": {"notes": ["Through its 6 Cl, Li shares corners with 8 Y. Through its 6 Cl, Y shares edges with 2 Y, and corners with 4 Li. That count leaves out K.", "No moments survive from a start with parallel spins.", "The band gap is direct, at Γ."], "on_the_method": {"known_error": "On compounds with a large volume per atom in our tests, it missed measured formation enthalpies by 0.06 eV per atom and volumes by 1.7% on average. Its competing phases and elements may have used any of our builds. Put on one zero, their energies agreed within 0.13 meV per atom in nine of ten, but about one magnetic run in fifty ended in another state."}}, "run_times": {"relaxation_and_ground_state": ["The learned potential PET-MAD, first guess at the structure, which DFT may not use (12 atoms): 12 s on 4 vCPUs (AMD EPYC).", "r²SCAN+rVV10 single point (12 atoms, 36 k-points, spin-polarised): 23 s on 4 vCPUs (Intel Xeon).", "r²SCAN+rVV10 single point (12 atoms, 120 k-points): 11 s on 16 vCPUs (Intel Xeon).", "r²SCAN+rVV10 relaxation (12 atoms, 36 k-points, 8 steps): 21 s on 16 vCPUs (Intel Xeon).", "r²SCAN+rVV10 single point with band energies (12 atoms, 36 k-points, bands at 91 k-points): 15 s on 16 vCPUs (Intel Xeon).", "r²SCAN+rVV10 single point with band energies, 2 runs (12 atoms, 36 k-points): 19 s (bands at 11 k-points) and 22 s (bands at 22 k-points) on 4 vCPUs (Intel Xeon).", "Together these used 18 vCPU-minutes."]}}